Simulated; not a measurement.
{"formula": "BiMnO(PO4)", "space_group": "P-1", "property": "magnetic ground state among collinear orders", "method": {"name": "r²SCAN+U (U = 1.7 eV on Mn)", "program": "dft", "known_error": "On oxides and halides with a U in our tests, it told rightly whether a magnet has a net moment or is an antiferromagnet in 158 of 184, missed measured ordered moments by 0.3 μB on average, and gave an order to 10 of 11 that really have none. Its competing phases and elements may have used any of our builds. Put on one zero, their energies agreed within 0.13 meV per atom in nine of ten, but about one magnetic run in fifty ended in another state."}, "notes": ["The moments are spins alone, and a site's is that within a sphere whose radius is about 0.4 of its atom's shortest bond.", "The values with spin–orbit coupling rest on a further run, with no atom moved and the spins started along c. All the others leave it out.", "In our tests on oxides of divalent Mn or Ni, the gap in r²SCAN with a U was mostly too narrow, by up to 1.8 eV.", "With spin–orbit coupling a gap in r²SCAN+U is usually too narrow, so it needn't be nearer the real one than the gap without."], "caution": "Some of these results are doubtful; see the notes after them.", "values": {"magnetic_order": "antiferromagnetic", "kind_of_order_is_decided_in_this_method": true, "net_moment_μB_per_formula_unit": 0.0, "site_moments_μB": {"Mn": [4.21, -4.21]}, "with_spin_orbit": {"sizes_of_spin_moments_μB": {"Mn": 4.21}}, "without_it_on_the_same_k_points": {"sizes_of_spin_moments_μB": {"Mn": 4.21}}, "list_of_orders": [{"order": "spins opposed in none of the Mn–Mn pairs at 3.48 Å, none at 4.46 Å, all at 4.74 Å and none at 5.00 Å", "energy_meV_per_magnetic_atom": -2.5}, {"order": "the ground state's order (spins opposed in all of the Mn–Mn pairs at 3.48 Å, none at 4.46 Å, none at 4.74 Å and all at 5.00 Å)", "energy_meV_per_magnetic_atom": -2.4}, {"order": "spins opposed in none of the Mn–Mn pairs at 3.48 Å, all at 4.46 Å, none at 4.74 Å and none at 5.00 Å", "energy_meV_per_magnetic_atom": -1.9}, {"order": "spins opposed in all of the Mn–Mn pairs at 3.48 Å, none at 4.46 Å, all at 4.74 Å and none at 5.00 Å", "energy_meV_per_magnetic_atom": -1.9}, {"order": "parallel spins", "energy_meV_per_magnetic_atom": 0}]}, "structure": {"cell": {"a": 5.322, "b": 6.748, "c": 6.792, "alpha": 110.26, "beta": 107.37, "gamma": 97.79}, "sites": [["Bi", "2i", 0.105, 0.2695, 0.047], ["Mn", "2i", 0.3298, 0.8718, 0.7085], ["P", "2i", 0.3349, 0.3247, 0.6212], ["O", "2i", 0.1063, 0.2815, 0.395], ["O", "2i", 0.2207, 0.176, 0.7219], ["O", "2i", 0.2626, 0.9998, 0.0451], ["O", "2i", 0.4057, 0.7285, 0.4106], ["O", "2i", 0.4048, 0.5695, 0.7833]], "relaxed_in": "r²SCAN+U (U = 1.7 eV on Mn)", "starting_structure": "a calculated one from the Open Quantum Materials Database"}, "ground_state": {"method": "r²SCAN+U", "program": "dft", "energy_above_hull_meV_per_atom": 0}, "notes_on_the_results": {"notes": ["By their coarse meshes of k-points, the list's energies can be several meV off.", "Spins are opposed in all of the Mn–Mn pairs at 3.48 Å and in none at 4.46 Å. The spins form alternating (011) layers, 3.6 Å apart.", "This is the lowest state found from 16 collinear starts. The list's distances and energies, per Mn, are from rougher runs with fewer k-points, on the structure relaxed from parallel spins. With the full k-points, and relaxed only where that promised a gain, this state lies 2.4 meV per Mn below parallel spins. Relaxing this order promised next to no gain, so its structure is the one to which the parallel start relaxed. The list leaves out further states, from −1.8 up."]}}